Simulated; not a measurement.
{"formula": "Pd3Au2Sb2", "space_group": "C2/m", "property": "relaxed structure and formation energy", "method": {"name": "r²SCAN", "program": "our DFT code", "known_error": "On compounds other than oxides and halides in our tests, it missed measured formation enthalpies by 0.06 eV per atom and volumes by 1.6% on average. Its competing phases and elements may have used any of our builds. Put on one zero, their energies agreed within 0.13 meV per atom in nine of ten, but about one magnetic run in fifty ended in another state."}, "notes": ["DFT took every step of the relaxation. No distortion of lower symmetry was looked for, except any that an order of spins or orbitals brings, so the crystal may be unstable against one.", "The values with spin–orbit coupling rest on a further run, with no atom moved. All the others leave it out. In our tests on six compounds, our DFT code and VASP differed by 0.01 eV per atom on average in the coupling's effect on the formation energy.", "The hull is built from a list of measured and predicted phases of these elements, in the same method. Most of those were relaxed by a learned potential and then loosely by DFT, which in a few left the potential's cell as it was.", "In our tests the cohesive energies of 22 transition metals missed by 0.4 eV per atom on average, and a compound carries its elements' errors in proportion.", "The states at the Fermi level are averaged over about 0.1 eV.", "A label such as Pd1 counts that element's sites, in the structure's order.", "The formation energy is relative to fcc Pd (ferromagnetic in r²SCAN, unlike the real metal; the moments lower that metal by about 10 meV per Pd atom), fcc Au and rhombohedral Sb.", "Our list of phases has no other structure of this formula, so none was compared."], "values": {"formation_energy_eV_per_atom": -0.23, "energy_above_hull_meV_per_atom": 84, "cohesive_energy_eV_per_atom": 3.69, "band_gap_eV": 0.0, "states_at_fermi_level_per_eV_per_atom": 0.23, "unenhanced_sommerfeld_coefficient_mJ_per_K2_per_mol_of_atoms": 0.55, "density_g_per_cm3": 12.46, "volume_Å3_per_atom": 18.22, "magnetic_order": "none", "formation_energy_with_spin_orbit_eV_per_atom": -0.218, "band_gap_with_spin_orbit_eV": 0.0, "states_at_fermi_level_with_spin_orbit_per_eV_per_atom": 0.24, "dimensions_of_bonding": 3, "is_polar": false, "nearest_neighbours_Å": {"Pd–Sb": 2.68, "Pd–Au": 2.84}, "neighbours": {"Pd1": "2 Au at 2.89 Å, 6 Sb (4 at 2.91 and 2 at 3.38 Å) and 6 Pd (2 at 2.91 and 4 at 2.94 Å)", "Pd2": "4 Sb (2 at 2.68, 1 at 2.71 and 1 at 2.72 Å), 3 Au (1 at 2.84 and 2 at 3.05 Å) and 3 Pd (1 at 2.91 and 2 at 2.94 Å)", "Au": "4 Pd (1 at 2.84, 1 at 2.89 and 2 at 3.05 Å), 3 Au (2 at 2.89 and 1 at 2.95 Å) and 3 Sb (2 at 2.97 and 1 at 3.09 Å)", "Sb": "7 Pd (6 at 2.68 to 2.91 and 1 at 3.38 Å) and 3 Au (2 at 2.97 and 1 at 3.09 Å)"}, "shortest_distances_of_other_pairs_Å": {"Sb–Sb": 3.79}, "lowest_mixture_of_other_formulas": [{"formula": "Pd2Sb", "space_group": "Cmc2_1", "share_of_atoms": 0.429, "formation_energy_eV_per_atom": -0.446, "structure_is_from": "the Materials Project"}, {"formula": "PdSb", "space_group": "P6_3/mmc", "share_of_atoms": 0.286, "formation_energy_eV_per_atom": -0.429, "structure_is_from": "the Materials Project"}, {"formula": "Au", "share_of_atoms": 0.286}], "energy_above_that_mixture_meV_per_atom": 84}, "structure": {"cell": {"a": 8.37, "b": 4.408, "c": 7.254, "beta": 107.59}, "sites": [["Pd", "2a", 0, 0, 0], ["Pd", "4i", 0.2718, 0, 0.8266], ["Au", "4i", 0.1402, 0, 0.4167], ["Sb", "4i", 0.4181, 0, 0.2164]], "relaxed_in": "r²SCAN", "before_relaxation": {"source": "a calculated one from the Alexandria database", "space_group": "P-1", "cell": {"a": 4.363, "b": 4.857, "c": 7.088, "alpha": 76.85, "beta": 89.47, "gamma": 63.68}, "sites": [["Pd", "1a", 0, 0, 0], ["Pd", "2i", 0.2762, 0.4494, 0.8313], ["Au", "2i", 0.1391, 0.719, 0.4177], ["Sb", "2i", 0.4156, 0.1622, 0.222]]}}, "notes_on_the_results": {"notes": ["The crystal's relaxation began in space group P-1 with 7 atoms in the primitive cell, and ended within 0.03 Å of the higher symmetry of space group C2/m.", "No lower state came from starting with parallel spins."]}, "run_times": {"relaxation_and_ground_state": ["The learned potential PET-MAD, first guess at the structure, which DFT may not use (7 atoms): 13 s on 4 vCPUs (Intel Xeon).", "Our DFT code, r²SCAN single point, 4 runs (7 atoms): from 15 s (80 k-points, spin-polarised) to 17 s (320 k-points, light settings) on 4 vCPUs (AMD EPYC), summing to 65 s.", "Our DFT code, r²SCAN single point, 4 runs (7 atoms, 320 k-points, spin-polarised, light settings): 11 to 14 s each on 16 vCPUs (AMD EPYC), summing to 50 s.", "Our DFT code, r²SCAN relaxation, 7 runs (7 atoms): from 11 s (120 k-points, 4 steps) to 61 s (336 k-points, 18 steps) on 16 vCPUs (AMD EPYC), summing to 4.2 min.", "Our DFT code, r²SCAN single point with band energies (7 atoms, 420 k-points, bands at 889 k-points): 21 s on 16 vCPUs (AMD EPYC).", "Our DFT code, r²SCAN single point with density of states (7 atoms, 144 k-points, 1,152-point k-mesh for the density of states): 9 s on 16 vCPUs (AMD EPYC).", "Our DFT code, r²SCAN+SOC single point with density of states (7 atoms, 144 k-points, 1,152-point k-mesh for the density of states): 49 s on 16 vCPUs (AMD EPYC).", "Together these used 1.8 vCPU-hours."]}}